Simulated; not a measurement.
{"formula": "BeAl2O4", "space_group": "Pnma", "property": "an insulator's gap by self-consistent GW, the same whatever the starting functional", "method": {"name": "QSGW, starting from the crystal as relaxed in r²SCAN", "program": "VASP 6.6.1; our DFT code", "as_run": ["QSGW, by VASP on top of our DFT code's G₀W₀, on the structure that r²SCAN relaxed in our DFT code, without spin–orbit coupling or phonons. Starting from HSE06, the levels and orbitals are iterated in both G and the screening."], "by_quantity": ["band gap, least direct gap: QSGW"], "in_general": "Quasiparticle self-consistent GW iterates the levels and orbitals until they reproduce themselves, so it doesn't depend on the starting functional. Its screening lacks the attraction between electrons and holes and is too weak, so its gaps were 0.55 eV wider than measured ones on average over 154 crystals (Großmann and colleagues, 2025). Spin–orbit coupling and phonons, which both narrow gaps, are left out. Our DFT code calculates the first step and VASP the further cycles. Our own scripts extrapolate the first step in plane waves and k-points, add the cycles' change, corrected for their coarse mesh, and interpolate onto denser bands."}, "notes": ["QSGW, by VASP on top of our DFT code's G₀W₀, on the structure that r²SCAN relaxed in our DFT code, without spin–orbit coupling or phonons. Starting from HSE06, the levels and orbitals are iterated in both G and the screening."], "values": {"band_gap_by_QSGW_in_eV": 11.34, "least_direct_gap_by_QSGW_in_eV": 11.34}, "structure": {"cell": {"a": 9.403, "b": 5.473, "c": 4.422}, "sites": [["Be", "4c", 0.0925, 0.25, 0.4328], ["Al", "4a", 0, 0, 0], ["Al", "4c", 0.2726, 0.25, 0.9949], ["O", "4c", 0.0903, 0.25, 0.7868], ["O", "4c", 0.4333, 0.25, 0.241], ["O", "8d", 0.1632, 0.0157, 0.2568]], "relaxed_in": "r²SCAN", "starting_structure": "a measured one from the Crystallography Open Database"}, "notes_on_the_results": {"notes": ["Band gap by QSGW: 11.34 eV, direct, at Γ.", "Between the two edge states HSE06 gives a gap of 8.33 eV, one step of GW from it gives 10.34 and QSGW gives 11.34."], "on_the_method": {"caveats": ["The numerical error is about ±0.14 eV, its largest part from the cycles' basis."], "uncertainty_of_the_calculation": {"band gap": "0.14 eV"}}}, "run_times": {"this_calculation": ["Our DFT code, G₀W₀@HSE06 quasiparticle energies with their ground state (28 atoms, 16 k-points, 581 bands, 100 eV screening cutoff): 1.8 h on 4 vCPUs (AMD EPYC).", "Our DFT code, G₀W₀@HSE06 quasiparticle energies with their ground state (28 atoms, 32 k-points, 581 bands, 100 eV screening cutoff): 9.1 min on 16 vCPUs (Intel Xeon).", "Our DFT code, G₀W₀@r²SCAN quasiparticle energies with their ground state, 3 runs (28 atoms, 4 k-points): from 68 s (581 bands, 100 eV screening cutoff) to 11 min (1,195 bands, 165 eV screening cutoff) on 4 vCPUs (Intel Xeon), summing to 15 min.", "Our DFT code, G₀W₀@r²SCAN quasiparticle energies with their ground state (28 atoms, 4 k-points, 2,266 bands, 260 eV screening cutoff): 7.4 min on 16 vCPUs (AMD EPYC).", "Our DFT code, r²SCAN single point with band energies (28 atoms, 48 k-points, bands at 8 k-points): 8 s on 4 vCPUs (Intel Xeon)."]}}